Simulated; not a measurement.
{"formula": "AgCu2SnTe4", "space_group": "I-42m", "property": "Bader charges", "method": {"name": "r²SCAN+rVV10, with Bader's analysis of the density", "program": "our DFT code", "known_error": "In our tests on over 100 crystals, our DFT code's and VASP's mean charges of an element differed by 0.01 e in the median, and by about 0.3 e at most, in perchlorates, where our DFT code's match a calculation with all the electrons."}, "notes": ["A Bader charge is not an oxidation state: in a salt it's usually smaller, and in an alloy it also counts how the atoms share the space.", "Our own script averages the atoms' charges, and gives any maximum of the density on a bond between two like atoms of a non-metal or metalloid to those atoms.", "Electrons between the atoms, as in an electride, count as an atom's unless the density has a maximum there.", "The values leave out spin–orbit coupling."], "values": {"mean_charges_e": {"Ag": 0.1, "Cu": 0.22, "Sn": 0.75, "Te": -0.32}, "mean_basin_volumes_Å3": {"Ag": 24.3, "Cu": 16.8, "Sn": 26.4, "Te": 36.3}}, "structure": {"cell": {"a": 6.115, "c": 12.292}, "sites": [["Ag", "2a", 0, 0, 0], ["Cu", "4d", 0, 0.5, 0.25], ["Sn", "2b", 0, 0, 0.5], ["Te", "8i", 0.2456, 0.2456, 0.1399]], "relaxed_in": "r²SCAN+rVV10", "starting_structure": "a calculated one from the Alexandria database"}, "ground_state": {"method": "r²SCAN+rVV10", "program": "our DFT code", "energy_above_hull_meV_per_atom": 11, "magnetic_order": "none"}, "run_times": {"this_property": ["Our DFT code, r²SCAN+rVV10 single point with Bader charges (8 atoms, 392 k-points): 46 s on 4 vCPUs (AMD EPYC)."]}}